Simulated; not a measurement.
{"material": "Ce(001) on CaF₂(111) (fluorite structure)", "family": "metal films on oxides and halides", "design": {"metal": "Ce(001)", "substrate": "CaF2(111)"}, "interface": "Ce(001) on CaF₂(111) (fluorite structure)", "metal_structure": "fcc", "model": "A clean film on a clean face, at 0 K. It is strained to a common cell with at least six of its atoms to a layer, and never to a smaller one or a multiple of that, even where the two lattices match, so it usually meets the face at many different sites. The work of adhesion is the work to part them, or twice the metal's surface energy if that is less. The contact angle follows from it by the Young–Dupré equation.", "method": "r²SCAN+rVV10 with PAW at 450 eV, in the DFT code. The learned potential PET-MAD searched for the face's reconstruction and the film's placing, and DFT relaxed the lowest that it found, with the ceramic's lower half held and the film's outer layers rigid. There is no dipole correction. Each material's crystal and surface energy, and an insulator's band edges, were calculated once beforehand, and aren't among this design's timed runs.", "check_against_measurements": {"summary": "The work of adhesion was compared with published wetting, mostly read at second hand (Harding 1970, Ogino 1973, Li 1992, Gladkikh 2015, and others). Nearly all is of liquid drops, whose works were divided by 0.78, the median ratio of the liquids' measured tensions to the calculated surface energies. On 46 pairs, changes were 0.73 J/m² off, against 0.84 for predicting none, but changes of substrate alone were no better than predicting none, and Fe, Co and Ni on silica came out about 1 J/m² too low. So the least change is supported only for a change of metal. A single contact angle, fitted to all pairs, does better, at 0.60. Pairs that reacted in the laboratory were left out, though some are allowed here, such as Ti on MgO. The angle was not scored, and the height and the barrier are unchecked. Three pairs that were found later, on Y₂O₃ and BaTiO₃, were missed by 0.4 to 0.6 J/m², and leave those figures nearly as they are. Only 16 of the listed crystals were compared, so the rest are unchecked, as are films of Sb, Bi and compounds.", "properties": {"work of adhesion": {"bar": "missed, with an error in a change of 0.73 J/m² where at most 0.45 was allowed, and 73% of signs right where 80% were needed", "least_change_taken_as_resolved": "0.8 J/m²"}}, "failed": {"a work of adhesion's change between two substrates": "an error in a change of 0.68 J/m², against a bar of 0.45 and 0.60 for predicting no change"}}, "work_of_adhesion_J_per_m2": 0.62, "work_to_part_J_per_m2": 0.62, "work_to_part_before_sides_relax_J_per_m2": 0.74, "work_to_part_by_PET_MAD_J_per_m2": 0.8, "given_back_as_sides_relax_J_per_m2": {"film": 0.11, "ceramic": 0.01}, "contact_angle_degrees": 125, "metal_surface_energy_J_per_m2": 1.46, "ceramic_surface_energy_mean_of_both_faces_J_per_m2": 0.6, "first_layer_above_highest_ceramic_atom_angstrom": 2.55, "first_layer_to_nearest_ceramic_atom": {"Ce–F": {"least_angstrom": 2.55, "mean_angstrom": 2.73, "film_atoms": 6, "film_atoms_near_the_least": 4, "near_means_within_angstrom": 0.35}, "Ce–Ca": {"least_angstrom": 3.78, "mean_angstrom": 3.83, "film_atoms": 6, "film_atoms_near_the_least": 6, "near_means_within_angstrom": 0.35}}, "in_the_top_angstrom_of_a_cell_of_the_bare_face": "1 F and 1 Ca", "area_angstrom2": 63.5, "film_principal_strains": [0.0151, -0.0232], "angle_as_laid_between_film_shortest_in_plane_bond_and_face_shortest_repeat_degrees": 0.0, "k_mesh": [4, 3, 1], "electron_barrier_with_HSE06_edges_eV": 2.19, "ceramic_HSE06_gap_on_its_mesh_eV": 9.53, "barrier_range_over_the_middle_atoms_eV": 0.11, "barrier_definition": "The bulk's HSE06 conduction edge, lined up on the electrostatic potential at the slab's middle atoms, less the slab's r²SCAN+rVV10 Fermi level. The range is the span of those atoms' line-ups. That span is between single sites of a thin, relaxed slab, and isn't the mean's error. In 173 test designs the innermost atoms alone moved the mean by at most about 0.25 eV.", "bulk_HSE06_and_r2SCAN_edges_seconds_on_16_CPUs": 4, "structure_relaxed_by_PET_MAD": {"cell_angstrom": [[5.745, 3.317, 0.0], [-7.66, 6.633, 0.0], [0.0, 0.0, 28.684]], "elements": ["F", "F", "F", "F", "F", "Ca", "Ca", "Ca", "Ca", "Ca", "F", "F", "F", "F", "F", "F", "F", "F", "F", "F", "Ca", "Ca", "Ca", "Ca", "Ca", "F", "F", "F", "F", "F", "F", "F", "F", "F", "F", "Ca", "Ca", "Ca", "Ca", "Ca", "F", "F", "F", "F", "F", "Ce", "Ce", "Ce", "Ce", "Ce", "Ce", "Ce", "Ce", "Ce", "Ce", "Ce", "Ce", "Ce", "Ce", "Ce", "Ce", "Ce", "Ce", "Ce", "Ce", "Ce", "Ce", "Ce", "Ce"], "positions_angstrom": [[-5.74, 5.528, 5.5], [1.919, 5.528, 5.5], [-1.91, 5.528, 5.5], [-3.825, 8.845, 5.5], [0.004, 2.212, 5.5], [-1.914, 7.737, 6.313], [0.001, 4.42, 6.313], [-3.828, 4.42, 6.313], [-5.743, 7.737, 6.313], [3.831, 4.42, 6.313], [-3.827, 6.633, 7.116], [-1.912, 3.316, 7.116], [0.002, 6.633, 7.116], [-7.657, 6.633, 7.116], [1.917, 3.316, 7.116], [-1.914, 7.739, 8.659], [0.001, 4.422, 8.659], [-3.829, 4.422, 8.659], [-5.744, 7.739, 8.659], [3.83, 4.422, 8.659], [-3.83, 6.633, 9.454], [-1.915, 3.317, 9.454], [0.0, 6.633, 9.454], [0.0, 0.0, 9.454], [1.915, 3.317, 9.454], [-5.759, 5.533, 10.321], [1.927, 5.529, 10.337], [-1.917, 5.513, 10.322], [3.834, 2.222, 10.333], [0.006, 2.217, 10.351], [-3.838, 6.643, 11.884], [-1.912, 3.301, 11.934], [0.003, 6.625, 11.889], [-1.926, 9.966, 11.929], [1.937, 3.335, 11.929], [-5.77, 5.548, 12.603], [1.923, 5.53, 12.636], [-1.914, 5.5, 12.604], [3.834, 2.222, 12.628], [-0.006, 2.211, 12.66], [-1.9, 7.676, 13.451], [0.044, 4.421, 13.508], [-3.881, 4.471, 13.458], [-5.722, 7.784, 13.499], [3.878, 4.434, 13.663], [1.694, 7.923, 15.92], [-0.008, 11.038, 15.994], [-1.957, 14.374, 16.003], [3.85, 10.812, 15.911], [-2.616, 10.16, 16.193], [-4.044, 12.581, 16.286], [1.242, 6.747, 18.316], [-0.194, 9.48, 18.227], [-1.943, 12.162, 18.575], [4.267, 8.42, 18.233], [2.635, 11.012, 18.316], [0.648, 13.677, 18.558], [1.85, 8.826, 20.874], [0.254, 11.59, 20.874], [-1.342, 14.354, 20.874], [4.722, 10.484, 20.874], [-2.618, 9.931, 20.874], [-4.214, 12.695, 20.874], [1.212, 6.615, 23.184], [-0.384, 9.379, 23.184], [-1.98, 12.142, 23.184], [4.084, 8.273, 23.184], [2.488, 11.037, 23.184], [0.892, 13.801, 23.184]]}, "structure_relaxed_by_DFT": {"cell_angstrom": [[5.745, 3.317, 0.0], [-7.66, 6.633, 0.0], [0.0, 0.0, 28.684]], "elements": ["F", "F", "F", "F", "F", "Ca", "Ca", "Ca", "Ca", "Ca", "F", "F", "F", "F", "F", "F", "F", "F", "F", "F", "Ca", "Ca", "Ca", "Ca", "Ca", "F", "F", "F", "F", "F", "F", "F", "F", "F", "F", "Ca", "Ca", "Ca", "Ca", "Ca", "F", "F", "F", "F", "F", "Ce", "Ce", "Ce", "Ce", "Ce", "Ce", "Ce", "Ce", "Ce", "Ce", "Ce", "Ce", "Ce", "Ce", "Ce", "Ce", "Ce", "Ce", "Ce", "Ce", "Ce", "Ce", "Ce", "Ce"], "positions_angstrom": [[-5.74, 5.528, 5.5], [1.919, 5.528, 5.5], [-1.91, 5.528, 5.5], [-3.825, 8.845, 5.5], [0.004, 2.212, 5.5], [-1.914, 7.737, 6.313], [0.001, 4.42, 6.313], [-3.828, 4.42, 6.313], [-5.743, 7.737, 6.313], [3.831, 4.42, 6.313], [-3.827, 6.633, 7.116], [-1.912, 3.316, 7.116], [0.002, 6.633, 7.116], [-7.657, 6.633, 7.116], [1.917, 3.316, 7.116], [-1.914, 7.739, 8.659], [0.001, 4.422, 8.659], [-3.829, 4.422, 8.659], [-5.744, 7.739, 8.659], [3.83, 4.422, 8.659], [-3.83, 6.633, 9.454], [-1.915, 3.317, 9.454], [0.0, 6.633, 9.454], [0.0, 0.0, 9.454], [1.915, 3.317, 9.454], [-5.744, 5.533, 10.246], [1.918, 5.529, 10.242], [-1.913, 5.52, 10.244], [3.833, 2.209, 10.244], [-0.002, 2.207, 10.248], [-3.821, 6.635, 11.798], [-1.928, 3.308, 11.81], [0.005, 6.627, 11.789], [-1.923, 9.927, 11.812], [1.928, 3.322, 11.788], [-5.751, 5.538, 12.579], [1.909, 5.517, 12.578], [-1.908, 5.496, 12.582], [3.824, 2.201, 12.584], [-0.015, 2.202, 12.592], [-1.867, 7.678, 13.4], [0.037, 4.406, 13.367], [-3.86, 4.448, 13.388], [-5.754, 7.776, 13.353], [3.848, 4.416, 13.418], [1.768, 8.283, 15.933], [-0.19, 11.374, 15.92], [-1.832, 14.08, 15.935], [3.944, 10.592, 15.914], [-2.686, 10.124, 16.014], [-4.197, 12.602, 16.069], [0.959, 6.416, 18.21], [-0.475, 9.233, 18.39], [-2.131, 12.02, 18.484], [3.88, 8.143, 18.457], [2.268, 10.961, 18.14], [0.72, 13.687, 18.332], [1.652, 8.691, 20.688], [0.056, 11.455, 20.688], [-1.54, 14.219, 20.688], [4.524, 10.349, 20.688], [-2.816, 9.797, 20.688], [-4.412, 12.561, 20.688], [1.014, 6.48, 22.998], [-0.582, 9.244, 22.998], [-2.178, 12.008, 22.998], [3.886, 8.138, 22.998], [2.29, 10.902, 22.998], [0.694, 13.666, 22.998]]}, "run_times": ["search of a film's placings with PET-MAD (69 atoms): 102 s on 16 vCPUs (AMD EPYC).", "r²SCAN+rVV10 relaxation of a slab, 3 runs (24 to 69 atoms): 1,465 to 4,739 s each on 16 vCPUs (AMD EPYC).", "r²SCAN+rVV10 relaxation of a slab, 2 runs (45 atoms): 26 to 48 s each on 16 vCPUs (AMD EPYC).", "r²SCAN+rVV10 levels of a slab (69 atoms): 271 s on 16 vCPUs (AMD EPYC)."]}